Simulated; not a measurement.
{"formula": "Pd5P", "space_group": "C2/m", "property": "electric field gradients and quadrupole couplings", "method": {"name": "r²SCAN", "program": "dft", "known_error": "In our tests on 74 crystals, 83 quadrupole couplings of various elements lay typically 10% from the measured ones, and within 25% four times in five, though small ones can be far off."}, "notes": ["The gradients are for atoms at rest. Vzz is the tensor's principal value of largest size. A site's number counts its element's sites in the structure's order."], "values": {"sites": {"Pd1": {"Vzz_1e21_V_per_m2": null}, "Pd2": {"Vzz_1e21_V_per_m2": null}, "Pd3": {"Vzz_1e21_V_per_m2": null}, "Pd4": {"Vzz_1e21_V_per_m2": null}, "P": {"Vzz_1e21_V_per_m2": -1.78, "asymmetry": 0.6, "Vzz_axis": "along b"}}}, "structure": {"cell": {"a": 5.481, "b": 8.757, "c": 8.071, "beta": 112.75}, "sites": [["Pd", "4g", 0, 0.1666, 0], ["Pd", "4i", 0.2196, 0, 0.4593], ["Pd", "4i", 0.3005, 0, 0.8337], ["Pd", "8j", 0.0295, 0.2686, 0.6792], ["P", "4i", 0.3064, 0, 0.2021]], "relaxed_in": "r²SCAN", "starting_structure": "a calculated one, made by putting other elements into a structure from the Materials Project or the Crystallography Open Database and relaxing it with the learned potential PET-OMat"}, "ground_state": {"method": "r²SCAN", "program": "dft", "energy_above_hull_meV_per_atom": 26, "magnetic_order": "none"}, "notes_on_the_results": {"notes": ["In 10²¹ V/m², Vzz comes out as −4.79 (asymmetry 0.64) at Pd1, +4.95 (asymmetry 0.26) at Pd2, +7.65 (asymmetry 0.15) at Pd3 and +5.73 (asymmetry 0.09) at Pd4. That isn't given as a value, since it's what is left of large parts that cancel, on which our codes have disagreed.", "By Löwdin's projections, P's p orbital along the axis of Vzz holds 1.13 electrons, and the two across it 1.11 each on average. These counts move charge from anions to cations, so they compare only between sites with like neighbours, and to about 0.03 electron. In our tests an imbalance of under 0.2 electron followed the gradient poorly."]}, "run_times": {"this_property": ["r²SCAN single point with electric field gradients, 2 runs (12 atoms): 18 s (540 k-points) and 23 s (1,152 k-points) on 16 vCPUs (AMD EPYC).", "r²SCAN single point (12 atoms, 540 k-points): 19 s on 16 vCPUs (AMD EPYC).", "Together these used 16 vCPU-minutes."]}}